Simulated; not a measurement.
{"reaction": "[Ce(C₂H₄NO₂)₂(H₂O)₅]⁺ + C₂H₄NO₂⁻ ⇌ [Ce(C₂H₄NO₂)₃(H₂O)₃] + 2 H₂O", "what": "Binding of C₂H₄NO₂⁻, to give Ce(III) with 3 × glycinate, at a net charge of 0", "ligand": {"name": "glycinate", "as_a_neutral_molecule": "C₂H₅NO₂", "SMILES_without_its_movable_protons,_and_with_its_donors_numbered": "[NH2:1]CC([O-:2])=[O:3]"}, "about": "An equilibrium in water at 25 °C and infinite dilution, of the sort that decides what wet etches, cleans and polishes dissolve and keep in solution. A complex here has one central atom, and is given in its lowest form found, with whatever number of bound waters that has. Ions and ligands are crossed to fill series, so many of these species would really precipitate, polymerise or react further, or form too slowly to be seen, and none of that is considered.", "series": ["Binding of C₂H₄NO₂⁻, to give M(III) with 3 × glycinate, at a net charge of 0", "Binding of L, with a charge of −1, to give Ce(III) with 3 × L, at a net charge of 0", "Binding of C₂H₄NO₂⁻, to give Ce(III) with n × glycinate, at a net charge of +3 − n"], "method": {"solvent": "There are two models of the water, both inside a continuum. The fuller one gives each solute 12 explicit outer waters, beyond any that are bound to its centre. The other has no outer waters. The continuum has no hydrogen bonds, and hydrates small or highly charged ions too weakly, so without outer waters a reaction that neutralises charge is often too favourable by many powers of ten.", "structures": "The learned potential OrbMol-v2, with a cheap continuum and corrections from DFT, searched the number of bound waters, the donors, the protons' places, the shape and the conformation. The lowest forms were then relaxed in B3LYP-D4 by PySCF, in C-PCM water with SMD's radii, with def2-SVP on H to F, def2-TZVP on heavier atoms (less the main groups' f functions), and diffuse functions on N, chalcogens and halogens. They were ranked by their free energy in ωB97M-V, the main method, less 8 kJ/mol for each bound water, which is our estimate of its gain from outer waters. The lowest was given outer waters, as were any close second and any likely form with one or two more bound waters, which may last only among outer ones. The lowest of those was then taken, by that method and the potential's vibrations, or by DFT's own where those were in doubt. It's used in every method. The model with no outer waters uses the form from which that cluster was begun, which needn't be its own lowest. Except under its clusters, a species is described below as it is with no outer waters.", "outer_waters": "The learned potential searched about 250 arrangements of the outer waters on that form, and B3LYP-D4 relaxed the whole of the likeliest cluster in which the solute keeps its protons and ligands. Its vibrations are from one-sided differences of DFT's forces, less the potential's estimate of their anharmonic error. A solute X has the chemical potential of X(H₂O)₁₂, less that of (H₂O)₁₂ at a twelfth of the liquid's concentration. One minimum so stands for the liquid's many arrangements. Bound waters may come off as it relaxes, which leaves more than 12 outer ones, and those further ones are subtracted at water's own chemical potential. The solute's conformation isn't searched again among the waters, so it may keep an inner hydrogen bond that they would really open. A free ligand, or an ion with only water's ligands, usually has the mean of two or three independent searches. Any CCSD(T) value with outer waters is ωB97M-V's, plus what CCSD(T) changes in the reaction without them, in which each proton is for this counted as H₃O⁺ less H₂O. There is none if a species has another form among the waters.", "free_energies": "All methods share the terms for nuclear motion: a rigid rotor with B3LYP-D4's unscaled harmonic vibrations, from differences of its forces, with Grimme's free-rotor entropy for modes under about 100 cm⁻¹. Small imaginary wavenumbers, which waters' nearly free turns often give, count as real. The terms include the spin's multiplicity and the symmetry number, which for a complex and its clusters is that of its donors on the nearest ideal polyhedron, halved if it's chiral and its ligand isn't. A linear complex has the whole molecule's, if that is larger. Other forms, conformers and orbital degeneracy aren't counted. Solutes are at 1 mol/L, and water is the pure liquid.", "stand_ins": "So it searched again, with a closed-shell element standing in for the centre, for the forms and outer waters of [Ce(C₂H₄NO₂)₂(H₂O)₅]⁺, and for the forms and outer waters of [Ce(C₂H₄NO₂)₃(H₂O)₃]. DFT relaxed both results with the real element, and the second was taken if it was clearly lower or a new form.", "energies": "Final energies are single points by PySCF, in the def2-TZVPD basis with density fitting, in SMD's continuum of water at 25 °C, with SMD18's radii for Br and I and at least 2 Å for each metal. Elements past Kr have def2's scalar-relativistic core potentials, and there is no other relativity, no spin–orbit coupling and no counterpoise correction. The second continuum is C-PCM, with 1.2 times the van der Waals radii (1.32 Å for H, and at least 2.4 Å for metals) and no surface tensions. The values in a vacuum are on the same structures. There most ions with two or more negative charges don't bind their last electrons, which only the basis holds in. Ce has def2-TZVP, with no diffuse functions. Open shells are unrestricted. Several fillings of the centre's open shell were tried where its levels lie close. ", "water": "With outer waters, a water molecule's chemical potential is the step from (H₂O)₁₂ to (H₂O)₁₃, by the means of about 16 searches of each. Without them, it's that of one molecule in the continuum, at 55.34 mol/L.", "properties": "Charges, spins and Wiberg's bond orders are of ωB97M-V's orbitals in SMD, in intrinsic atomic orbitals that are built on the free atoms' Hartree–Fock orbitals. The frontier levels are that calculation's too, where the lowest empty one is often a diffuse state, and the dipole is about the centre of mass.", "tests": "Of 464 species that were searched again with twice the starts, 13 came out over 14 kJ/mol lower with outer waters, which is 2.5 powers of ten in a constant, and 13 as much higher. The largest fall was 25 kJ/mol. Of 925 searches of outer waters on ions that had several, 1 ended over 25 kJ/mol above their middle one, or the lower of two. Such a stray is left out, but wouldn't be noticed in a complex with a ligand, which nearly always has only one. In 189 reactions with no outer waters, ωB97M-V/def2-QZVPPD was 2.9 kJ/mol from the main method on average (4.2% of their free energies' mean size). In 189 reactions with no outer waters, ωB97M-V by Psi4 was 0.9 kJ/mol from the main method on average (1.3% of their free energies' mean size).", "runs": "The runs below include those on rival forms, whose warnings needn't apply to the forms that are used."}, "results": [{"model": "with 12 outer waters", "equation": "[Ce(C₂H₄NO₂)₂(H₂O)₅]⁺ + C₂H₄NO₂⁻ ⇌ [Ce(C₂H₄NO₂)₃(H₂O)₃] + 2 H₂O", "known_error": "Against 553 binding constants that were measured, or follow from measured constants, ωB97M-V's values with 12 outer waters were 2.5 powers of ten off on average (50% of their mean size), with a mean error of +1.8. The other methods' average misses were: PBE0-D3(BJ) 3.3, r²SCAN-D4 2.9, CCSD(T) 2.5 (on 131). Between like-charged cases that differ only in the ion or the ligand, the 2741 changes were off by 67% of their measured mean size, and 92% of the 1754 of a power of ten or more had the right sign. Within one oxidation state, the 2708 changes were off by 67% of their measured mean size, and 92% of the 1736 of a power of ten or more had the right sign. The check of ωB97M-V, whose marks were 2 powers of ten, 50% and 85%, was missed. For the 172 with a ligand that we class, like this one, as binding by two donors, the mean error was +2.3, with a standard deviation of 1.8. For the 47 with this case's charges, the mean error was +0.0, with a standard deviation of 2.1. For the 12 with this ion, the mean error was +1.8, with a standard deviation of 2.0. For the 20 with this ligand, the mean error was +0.5, with a standard deviation of 1.9.", "scatter": "Independent searches of one solute's outer waters scatter by about 6 kJ/mol, which here is a standard deviation of about 1.5 in the value.", "log₁₀ K of binding": {"ωB97M-V": 0.3, "PBE0-D3(BJ)": 0.5, "r²SCAN-D4": -0.5}, "agreement": "The 3 methods differ in sign, and span 1.0. They share the structures and the model of the water, whose errors aren't in that spread."}, {"model": "with no outer waters", "equation": "[Ce(C₂H₄NO₂)₂(H₂O)₅]⁺ + C₂H₄NO₂⁻ ⇌ [Ce(C₂H₄NO₂)₃(H₂O)₃] + 2 H₂O", "known_error": "Against 553 binding constants that were measured, or follow from measured constants, ωB97M-V's values with no outer waters were 9.3 powers of ten off on average (185% of their mean size), with a mean error of +9.3. The other methods' average misses were: PBE0-D3(BJ) 10.0, r²SCAN-D4 10.1, LC-ωPBE-D3(BJ) 10.4, CCSD(T) 9.1 (on 188). Between like-charged cases that differ only in the ion or the ligand, the 2741 changes were off by 121% of their measured mean size, and 93% of the 1754 of a power of ten or more had the right sign. Within one oxidation state, the 2708 changes were off by 120% of their measured mean size, and 93% of the 1736 of a power of ten or more had the right sign. The check of ωB97M-V, whose marks were 2 powers of ten, 50% and 85%, was missed. For the 172 with a ligand that we class, like this one, as binding by two donors, the mean error was +9.8, with a standard deviation of 4.6. For the 47 with this case's charges, the mean error was +7.4, with a standard deviation of 4.2. For the 12 with this ion, the mean error was +8.8, with a standard deviation of 4.4. For the 20 with this ligand, the mean error was +7.0, with a standard deviation of 3.0.", "log₁₀ K of binding": {"ωB97M-V": 7.4, "PBE0-D3(BJ)": 7.7, "r²SCAN-D4": 7.9, "LC-ωPBE-D3(BJ)": 8.2}, "agreement": "The 4 methods agree in sign, and span 0.8, or 11% of ωB97M-V's value. They share the structures and the model of the water, whose errors aren't in that spread.", "in_another_continuum": {"ωB97M-V in C-PCM": 11.4}}], "free_energy's_parts_kJ_per_mol": {"ωB97M-V energy in a vacuum": -477.0, "ωB97M-V SMD solvation": 435.2, "B3LYP-D4 nuclear motion, with spin and symmetry": -0.5, "total with no outer waters": -42.3, "ωB97M-V change to the model with outer waters": 40.8, "total with 12 outer waters": -1.5}, "species": [{"species": "[Ce(C₂H₄NO₂)₂(H₂O)₅]⁺", "spin": "doublet", "spins_tried": ["doublet"], "ωB97M-V_⟨S²⟩": 0.75, "coordination_number": 9, "shape": "tricapped trigonal prismatic", "bonds_to_the_centre": [{"donor": "carboxyl O of C₂H₄NO₂", "B3LYP-D4_lengths_Å": [2.471, 2.494], "ωB97M-V_bond_orders": [0.41, 0.39]}, {"donor": "amine N of C₂H₄NO₂", "B3LYP-D4_lengths_Å": [2.675, 2.69], "ωB97M-V_bond_orders": [0.31, 0.32]}, {"donor": "H₂O", "B3LYP-D4_lengths_Å": [2.623, 2.626, 2.634, 2.635, 2.638], "ωB97M-V_bond_orders": [0.28, 0.28, 0.27, 0.27, 0.27]}], "ωB97M-V_charges_e": {"Ce": 1.36, "C₂H₄NO₂, on average": -0.56, "H₂O, on average": 0.15}, "ωB97M-V_spin_on_the_centre": 1.01, "most_positive_proton": {"on": "O", "ωB97M-V_charge_e": 0.426, "B3LYP-D4_bond_length_Å": 0.969}, "ωB97M-V_levels_eV": {"highest filled": -8.59, "lowest empty": 0.377}, "ωB97M-V_dipole_D": 13.68, "ωB97M-V_SMD_solvation_energy_kJ_per_mol": -503.7, "B3LYP-D4_zero_point_energy_kJ_per_mol": 674.4, "symmetry_number": 0.5, "searched": {"relaxations by the learned potential": 1392, "constitutions ranked by DFT": 176, "forms that DFT began to relax": 44}, "other_forms": [{"form": "[Ce(C₂H₄NO₂)₂(H₂O)₄]⁺", "spin": "doublet", "shape": "square antiprismatic", "donors": {"amine N of C₂H₄NO₂": 2, "carboxyl O of C₂H₄NO₂": 2, "H₂O": 4}, "free_energy_above_it_with_no_outer_waters_kJ_per_mol": {"ωB97M-V": -6.8, "PBE0-D3(BJ)": -12.1, "r²SCAN-D4": -6.1, "LC-ωPBE-D3(BJ)": -13.2}}, {"form": "[Ce(C₂H₄NO₂)₂(H₂O)₆]⁺", "spin": "doublet", "shape": "capped square antiprismatic", "donors": {"carboxyl O of C₂H₄NO₂": 2, "amine N of C₂H₄NO₂": 1, "H₂O": 6}, "free_energy_above_it_with_no_outer_waters_kJ_per_mol": {"ωB97M-V": 9.1, "PBE0-D3(BJ)": 8.0, "r²SCAN-D4": -0.7, "LC-ωPBE-D3(BJ)": 15.2}}], "forms_compared_with_outer_waters": {"about": "Each is from its own search, and as DFT left it. Their free energies are by ωB97M-V and the learned potential's vibrations, and are unsure by about 10 kJ/mol. ", "forms": [{"form": "[Ce(C₂H₄NO₂)₂(H₂O)₅]⁺", "spin": "doublet", "shape": "capped square antiprismatic", "donors": {"amine N of C₂H₄NO₂": 2, "carboxyl O of C₂H₄NO₂": 2, "H₂O": 5}, "free_energy_kJ_per_mol": 0}, {"form": "[Ce(C₂H₄NO₂)₂(H₂O)₆]⁺", "spin": "doublet", "shape": "capped square antiprismatic", "donors": {"carboxyl O of C₂H₄NO₂": 2, "amine N of C₂H₄NO₂": 1, "H₂O": 6}, "free_energy_kJ_per_mol": 23}]}, "its_clusters_with_outer_waters": [{"hydrogen_bonds_given_to_the_outer_waters": 10, "hydrogen_bonds_taken_from_them": 8, "ωB97M-V_charge_on_them_e": 0.16, "B3LYP-D4_bonds_to_the_centre_Å": {"carboxyl O of C₂H₄NO₂": [2.5, 2.568], "amine N of C₂H₄NO₂": [2.709, 2.715], "H₂O": [2.584, 2.595, 2.63, 2.661, 2.663]}, "ωB97M-V_chemical_potential_less_that_with_no_outer_waters_kJ_per_mol": -27.8}]}, {"species": "C₂H₄NO₂⁻", "spin": "singlet", "most_positive_proton": {"on": "N", "ωB97M-V_charge_e": 0.298, "B3LYP-D4_bond_length_Å": 1.021}, "ωB97M-V_most_negative_donor's_charge_e": -0.8, "ωB97M-V_levels_eV": {"highest filled": -9.152, "lowest empty": 1.204}, "ωB97M-V_dipole_D": 8.14, "ωB97M-V_SMD_solvation_energy_kJ_per_mol": -314.9, "B3LYP-D4_zero_point_energy_kJ_per_mol": 174.2, "symmetry_number": 1, "searched": {"relaxations by the learned potential": 132, "constitutions ranked by DFT": 1, "forms that DFT began to relax": 1}, "its_clusters_with_outer_waters": [{"hydrogen_bonds_given_to_the_outer_waters": 0, "hydrogen_bonds_taken_from_them": 6, "ωB97M-V_charge_on_them_e": -0.44, "ωB97M-V_chemical_potential_less_that_with_no_outer_waters_kJ_per_mol": -21.5}, {"hydrogen_bonds_given_to_the_outer_waters": 0, "hydrogen_bonds_taken_from_them": 6, "ωB97M-V_charge_on_them_e": -0.46, "ωB97M-V_chemical_potential_less_that_with_no_outer_waters_kJ_per_mol": -17.7}, {"hydrogen_bonds_given_to_the_outer_waters": 0, "hydrogen_bonds_taken_from_them": 5, "ωB97M-V_charge_on_them_e": -0.42, "ωB97M-V_chemical_potential_less_that_with_no_outer_waters_kJ_per_mol": -10.9}]}, {"species": "[Ce(C₂H₄NO₂)₃(H₂O)₃]", "spin": "doublet", "spins_tried": ["doublet"], "ωB97M-V_⟨S²⟩": 0.751, "coordination_number": 9, "shape": "tricapped trigonal prismatic", "bonds_to_the_centre": [{"donor": "carboxyl O of C₂H₄NO₂", "B3LYP-D4_lengths_Å": [2.463, 2.474, 2.546], "ωB97M-V_bond_orders": [0.41, 0.41, 0.35]}, {"donor": "amine N of C₂H₄NO₂", "B3LYP-D4_lengths_Å": [2.677, 2.679, 2.683], "ωB97M-V_bond_orders": [0.31, 0.31, 0.32]}, {"donor": "H₂O", "B3LYP-D4_lengths_Å": [2.648, 2.67, 2.706], "ωB97M-V_bond_orders": [0.26, 0.25, 0.23]}], "ωB97M-V_charges_e": {"Ce": 1.3, "C₂H₄NO₂, on average": -0.57, "H₂O, on average": 0.13}, "ωB97M-V_spin_on_the_centre": 1.01, "most_positive_proton": {"on": "O", "ωB97M-V_charge_e": 0.425, "B3LYP-D4_bond_length_Å": 0.97}, "ωB97M-V_levels_eV": {"highest filled": -8.267, "lowest empty": 0.473}, "ωB97M-V_dipole_D": 11.32, "ωB97M-V_SMD_solvation_energy_kJ_per_mol": -321.8, "B3LYP-D4_zero_point_energy_kJ_per_mol": 730.9, "symmetry_number": 0.5, "searched": {"relaxations by the learned potential": 416, "constitutions ranked by DFT": 48, "forms that DFT began to relax": 18}, "other_forms": [{"form": "[Ce(C₂H₄NO₂)₃(H₂O)₂]", "spin": "doublet", "shape": "dodecahedral", "donors": {"amine N of C₂H₄NO₂": 3, "carboxyl O of C₂H₄NO₂": 3, "H₂O": 2}, "free_energy_above_it_with_no_outer_waters_kJ_per_mol": {"ωB97M-V": -1.9, "PBE0-D3(BJ)": -8.5, "r²SCAN-D4": -0.9, "LC-ωPBE-D3(BJ)": -9.1}}, {"form": "[Ce(C₂H₄NO₂)₃(H₂O)]", "spin": "doublet", "shape": "capped trigonal prismatic", "donors": {"amine N of C₂H₄NO₂": 3, "carboxyl O of C₂H₄NO₂": 3, "H₂O": 1}, "free_energy_above_it_with_no_outer_waters_kJ_per_mol": {"ωB97M-V": 9.1, "PBE0-D3(BJ)": -4.4, "r²SCAN-D4": 11.8, "LC-ωPBE-D3(BJ)": -4.6}}], "B3LYP-D4_harmonic_wavenumbers_cm⁻¹": "52i 10i 25 34 38 51 53 67 70 78 81 92 109 116 122 124 136 140 147 154 160 169 172 187 191 192 202 208 214 235 255 278 327 335 341 348 401 414 440 442 468 493 530 539 542 587 588 591 698 699 703 903 905 910 920 926 929 1025 1026 1044 1084 1087 1088 1159 1162 1168 1307 1309 1314 1359 1359 1361 1406 1407 1409 1441 1443 1446 1558 1568 1573 1590 1594 1597 1598 1601 1606 3045 3048 3049 3098 3102 3105 3486 3492 3494 3560 3566 3567 3725 3756 3761 3827 3836 3844", "B3LYP-D4_atoms_Å": "Ce 0.000 0.000 0.000; N 1.422 2.159 0.696; C 1.450 3.141 -0.393; C 1.454 2.476 -1.772; O 1.109 1.248 -1.825; O 1.760 3.169 -2.765; H 2.367 1.827 0.899; H 1.081 2.597 1.552; H 2.301 3.837 -0.331; H 0.532 3.749 -0.346; N -0.120 0.153 2.672; C 0.772 -0.822 3.307; C 0.834 -2.143 2.533; O 0.413 -2.132 1.328; O 1.313 -3.143 3.109; H 0.053 1.085 3.050; H -1.094 -0.065 2.896; H 1.796 -0.414 3.312; H 0.506 -1.039 4.354; N -1.819 0.395 -1.932; C -2.203 1.808 -1.985; C -2.216 2.456 -0.597; O -1.612 1.831 0.340; O -2.781 3.560 -0.461; H -2.634 -0.185 -1.725; H -1.473 0.088 -2.843; H -1.455 2.360 -2.577; H -3.181 1.977 -2.464; O -2.226 -1.350 0.736; O 0.187 -2.042 -1.675; O 2.591 -0.642 0.065; H -1.766 -2.122 1.108; H -2.811 -1.708 0.051; H -0.523 -2.238 -2.306; H 0.283 -2.849 -1.144; H 3.090 -0.377 -0.723; H 2.734 -1.598 0.150", "forms_compared_with_outer_waters": {"about": "Each is from its own search, and as DFT left it. Their free energies are by ωB97M-V and the learned potential's vibrations, and are unsure by about 10 kJ/mol. ", "forms": [{"form": "[Ce(C₂H₄NO₂)₃(H₂O)₃]", "spin": "doublet", "shape": "capped square antiprismatic", "donors": {"amine N of C₂H₄NO₂": 3, "carboxyl O of C₂H₄NO₂": 3, "H₂O": 3}, "free_energy_kJ_per_mol": 0}, {"form": "[Ce(C₂H₄NO₂)₃(H₂O)₂]", "spin": "doublet", "shape": "dodecahedral", "donors": {"amine N of C₂H₄NO₂": 3, "carboxyl O of C₂H₄NO₂": 3, "H₂O": 2}, "free_energy_kJ_per_mol": 11}]}, "its_clusters_with_outer_waters": [{"hydrogen_bonds_given_to_the_outer_waters": 7, "hydrogen_bonds_taken_from_them": 10, "ωB97M-V_charge_on_them_e": -0.28, "B3LYP-D4_bonds_to_the_centre_Å": {"carboxyl O of C₂H₄NO₂": [2.482, 2.51, 2.562], "amine N of C₂H₄NO₂": [2.686, 2.697, 2.704], "H₂O": [2.649, 2.66, 2.68]}, "ωB97M-V_chemical_potential_less_that_with_no_outer_waters_kJ_per_mol": -21.8}], "the_first_cluster's_B3LYP-D4_atoms_Å": "Ce 0.000 0.000 0.000; N 1.575 1.878 1.128; C 1.548 3.140 0.386; C 1.300 2.935 -1.106; O 0.919 1.775 -1.472; O 1.448 3.903 -1.884; H 2.529 1.508 1.150; H 1.295 2.047 2.095; H 2.468 3.736 0.507; H 0.717 3.762 0.754; N -0.016 -0.410 2.673; C 1.008 -1.383 3.058; C 1.159 -2.487 2.020; O 0.568 -2.328 0.907; O 1.890 -3.472 2.293; H 0.081 0.442 3.227; H -0.945 -0.777 2.886; H 1.984 -0.874 3.116; H 0.830 -1.848 4.042; N -1.986 0.958 -1.534; C -2.291 2.358 -1.240; C -2.051 2.706 0.226; O -1.403 1.863 0.928; O -2.474 3.807 0.646; H -2.809 0.378 -1.365; H -1.751 0.849 -2.520; H -1.618 3.004 -1.825; H -3.321 2.646 -1.504; O -2.304 -1.258 0.541; O -0.382 -1.457 -2.193; O 2.421 -0.758 -0.764; H -2.235 -1.914 1.252; H -2.571 -1.774 -0.263; H -1.316 -1.766 -2.198; H 0.135 -2.285 -2.059; H 2.670 -0.659 -1.718; H 2.771 -1.639 -0.492; O -2.849 -2.583 -1.749; H -3.709 -2.568 -2.195; H -2.561 -3.533 -1.700; O 0.593 0.582 -3.853; H 0.720 1.137 -3.042; H 0.135 -0.205 -3.486; O 1.185 -5.857 1.031; H 1.450 -5.013 1.465; H 0.864 -5.570 0.161; O 0.736 -3.805 -1.306; H 0.782 -3.339 -0.427; H 1.642 -4.069 -1.521; O 3.103 -0.416 -3.391; H 3.238 -1.253 -3.861; H 2.230 -0.077 -3.710; O -0.635 2.600 3.460; H -0.830 3.560 3.456; H -0.948 2.322 2.566; O -1.722 -5.027 -1.463; H -1.772 -5.626 -2.223; H -0.788 -4.712 -1.442; O 0.161 3.534 -4.322; H 0.635 3.653 -3.464; H 0.105 2.569 -4.424; O -1.451 5.210 2.746; H -1.858 4.700 1.998; H -2.200 5.597 3.223; O 4.405 0.737 0.485; H 4.834 0.127 1.103; H 3.728 0.187 0.024; O -4.428 0.522 0.945; H -5.224 -0.029 0.954; H -3.688 -0.114 0.830; O 3.668 -3.080 0.128; H 3.109 -3.401 0.868; H 3.728 -3.828 -0.483"}], "run_times": ["a search by a learned potential (OrbMol-v2, with a cheap continuum), with single points by B3LYP-D4 in C-PCM water in PySCF, 2 runs (37 to 40 atoms): 1,845 to 3,078 s each on 16 vCPUs (AMD EPYC, Intel Xeon).", "relaxation of the likeliest forms by B3LYP-D4 in C-PCM water, in PySCF, 4 runs (34 to 37 atoms): 2,922 to 6,070 s each on 16 vCPUs (AMD EPYC, Intel Xeon).", "a search by a learned potential (OrbMol-v2, with a cheap continuum), with single points and forces by B3LYP-D4 in C-PCM water in PySCF, 3 runs (37 to 46 atoms): 3,645 to 4,827 s each on 16 vCPUs (AMD EPYC).", "relaxation of the likeliest forms by B3LYP-D4 in C-PCM water, in PySCF, 4 runs (40 to 46 atoms): 4,658 to 5,490 s each on 32 vCPUs (AMD EPYC, Intel Xeon).", "a search by a learned potential (OrbMol-v2, with a cheap continuum and a closed-shell stand-in for the centre), with single points by B3LYP-D4 in C-PCM water in PySCF (40 atoms): 3,939 s on 16 vCPUs (Intel Xeon).", "a search by a learned potential (OrbMol-v2, with a cheap continuum and a closed-shell stand-in for the centre), with single points and forces by B3LYP-D4 in C-PCM water in PySCF (40 atoms): 4,212 s on 16 vCPUs (Intel Xeon).", "a search by a learned potential (OrbMol-v2, with a cheap continuum), with single points by B3LYP-D4 in C-PCM water in PySCF, 2 runs (3 to 9 atoms): 18 to 51 s each on 8 vCPUs (AMD EPYC).", "relaxation of the likeliest forms by B3LYP-D4 in C-PCM water, in PySCF, 2 runs (3 to 9 atoms): 17 to 30 s each on 4 vCPUs (AMD EPYC).", "vibrations by B3LYP-D4 in C-PCM water, in PySCF, 2 runs (3 to 9 atoms): 5 to 64 s each on 4 vCPUs (AMD EPYC, Intel Xeon).", "def2-TZVPD single points in PySCF, in four functionals in SMD water, and in ωB97M-V also in C-PCM and a vacuum, 2 runs (3 to 9 atoms): 11 to 126 s each on 4 vCPUs (AMD EPYC).", "def2-TZVPD single points in PySCF, in four functionals in SMD water, and in ωB97M-V also in C-PCM and a vacuum, 18 runs (25 to 34 atoms): 1,256 to 2,887 s each on 8 vCPUs (AMD EPYC).", "def2-TZVPD single points in PySCF, in four functionals in SMD water, and in ωB97M-V also in C-PCM and a vacuum, 10 runs (34 to 43 atoms): 1,286 to 3,331 s each on 16 vCPUs (AMD EPYC, Intel Xeon).", "vibrations by B3LYP-D4 in C-PCM water, in PySCF, 12 runs (31 to 37 atoms): 967 to 3,910 s each on 32 vCPUs (AMD EPYC, Intel Xeon).", "a search of outer waters by a learned potential (OrbMol-v2, with a cheap continuum), 7 runs (45 to 73 atoms): 724 to 2,287 s each on 32 vCPUs (AMD EPYC, Intel Xeon).", "relaxation with outer waters by B3LYP-D4 in C-PCM water, in PySCF, 8 runs (70 to 73 atoms): 1,911 to 7,954 s each on 32 vCPUs (AMD EPYC).", "a search of outer waters by a learned potential (OrbMol-v2, with a cheap continuum), with a closed-shell stand-in for the centre, 4 runs (70 to 73 atoms): 2,481 to 3,613 s each on 32 vCPUs (AMD EPYC).", "def2-TZVPD single points in PySCF, in three functionals in SMD water, 4 runs (70 to 73 atoms): 1,729 to 2,296 s each on 60 vCPUs (AMD EPYC, Intel Xeon).", "vibrations with outer waters by B3LYP-D4 in C-PCM water, in PySCF, 23 runs (45 to 73 atoms): 1,414 to 5,434 s each on 32 vCPUs (AMD EPYC, Intel Xeon).", "relaxation with outer waters by B3LYP-D4 in C-PCM water, in PySCF, 3 runs (45 atoms): 525 to 1,038 s each on 16 vCPUs (AMD EPYC).", "def2-TZVPD single points in PySCF, in three functionals in SMD water, 3 runs (45 atoms): 602 to 894 s each on 16 vCPUs (AMD EPYC).", "a search by a learned potential, with no result as it passed its time limit: 5,404 s on 16 vCPUs (AMD EPYC).", "a search by a learned potential (OrbMol-v2, with a cheap continuum and a closed-shell stand-in for the centre), with single points and forces by B3LYP-D4 in C-PCM water in PySCF (46 atoms): 5,359 s on 32 vCPUs (AMD EPYC)."]}